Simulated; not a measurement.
{"formula": "Rb2K3NpS6", "space_group": "C2/m", "property": "electric field gradients and quadrupole couplings", "method": {"name": "r²SCAN+rVV10", "program": "dft", "known_error": "In our tests on 74 crystals, 83 quadrupole couplings of various elements lay typically 10% from the measured ones, and within 25% four times in five, though small ones can be far off."}, "notes": ["The gradients are for atoms at rest. Vzz is the tensor's principal value of largest size. A coupling is the size of eQVzz/h, for the isotope's tabulated quadrupole moment Q (Stone, IAEA, INDC(NDS)-0833, 2021). A site's number counts its element's sites in the structure's order.", "Spin–orbit coupling is left out, which can move the gradients at and beside Np. In our tests it moved some heavy elements' by next to nothing, and Bi's in Bi₂Se₃ by over half.", "The remaining notes are on the crystal's structure and ground state.", "With spin–orbit coupling a gap in r²SCAN+rVV10 is usually too narrow, so it needn't be nearer the real one than the gap without."], "caution": "Some of these results are doubtful; see the notes after them.", "structure": {"cell": {"a": 7.861, "b": 13.361, "c": 7.354, "beta": 111.5}, "sites": [["Rb", "4g", 0, 0.1644, 0], ["K", "2c", 0, 0, 0.5], ["K", "4h", 0, 0.3242, 0.5], ["Np", "2b", 0, 0.5, 0], ["S", "4i", 0.3142, 0, 0.2104], ["S", "8j", 0.204, 0.3664, 0.215]], "relaxed_in": "r²SCAN+rVV10", "starting_structure": "a calculated one from the Alexandria database"}, "values": {"sites": {"Rb": {"Vzz_1e21_V_per_m2": 4.51, "asymmetry": 0.07, "isotope": "87Rb", "quadrupole_coupling_size_MHz": 14.5, "highest_NQR_line_MHz": 7.28}, "K1": {"Vzz_1e21_V_per_m2": 3.85, "asymmetry": 0.84, "Vzz_axis": "at 88° to its shortest bond (to S)", "isotope": "39K", "quadrupole_coupling_size_MHz": 5.61, "highest_NQR_line_MHz": 3.12}, "K2": {"Vzz_1e21_V_per_m2": -1.67, "asymmetry": 0.54, "Vzz_axis": "at 13° to its shortest bond (to S)", "isotope": "39K", "quadrupole_coupling_size_MHz": 2.43, "highest_NQR_line_MHz": 1.27}, "Np": {"Vzz_1e21_V_per_m2": null}, "S1": {"Vzz_1e21_V_per_m2": 3.19, "asymmetry": 0.08, "isotope": "33S", "quadrupole_coupling_size_MHz": 5.35, "highest_NQR_line_MHz": 2.68}, "S2": {"Vzz_1e21_V_per_m2": 3.42, "asymmetry": 0.08, "isotope": "33S", "quadrupole_coupling_size_MHz": 5.74, "highest_NQR_line_MHz": 2.87}}}, "ground_state": {"method": "r²SCAN+rVV10", "program": "dft", "energy_above_hull_meV_per_atom": 137, "magnetic_order": "none"}, "notes_on_the_results": {"notes": ["In 10²¹ V/m², Vzz comes out as −3.4 (asymmetry 0.52) at Np. That isn't given as a value, since the f shell may be partly filled, and this calculation can't be relied on for which of its orbitals are filled.", "Where the asymmetry is near 1, Vzz's sign and axis say little.", "The remaining notes are on the crystal's structure and ground state.", "At its size, the gap in r²SCAN+rVV10 is typically 20 to 40% too narrow, by our tests, and can be under half the real one."]}, "run_times": {"this_property": ["r²SCAN+rVV10 single point with electric field gradients (12 atoms, 5×5×5 k-mesh): 22 s on 16 vCPUs (Intel Xeon)."]}}